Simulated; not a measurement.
{"formula": "AgHgGe2O6", "space_group": "C2/c", "property": "Bader charges", "method": {"name": "r²SCAN, with Bader's analysis of the density", "program": "our DFT code", "known_error": "In our tests on over 100 crystals, our DFT code's and VASP's mean charges of an element differed by 0.01 e in the median, and by about 0.3 e at most, in perchlorates, where our DFT code's match a calculation with all the electrons."}, "notes": ["Sites are numbered by element in the order of the structure's list, and are given only where an element's atoms differ by 0.05 e or more.", "A Bader charge is not an oxidation state: in a salt it's usually smaller, and in an alloy it also counts how the atoms share the space.", "Our own script averages the atoms' charges, and gives any maximum of the density on a bond between two like atoms of a non-metal or metalloid to those atoms.", "The values leave out spin–orbit coupling.", "The remaining notes are on the crystal's structure and ground state.", "r²SCAN can choose the wrong magnetic order, or give one to a crystal that really has none."], "caution": "The crystal's structure or ground state is in some doubt; see the notes after the results.", "structure": {"cell": {"a": 10.521, "b": 10.2, "c": 5.535, "beta": 110.33}, "sites": [["Ag", "4e", 0, 0.096, 0.25], ["Hg", "4e", 0, 0.7196, 0.25], ["Ge", "8f", 0.202, 0.419, 0.2553], ["O", "8f", 0.1211, 0.0818, 0.6381], ["O", "8f", 0.127, 0.2693, 0.1296], ["O", "8f", 0.1422, 0.462, 0.5064]], "relaxed_in": "r²SCAN", "starting_structure": "a calculated one from the Alexandria database"}, "values": {"mean_charges_e": {"Ag": 1.1, "Hg": 1.1, "Ge": 2.47, "O": -1.19}, "charges_of_unlike_sites_e": {"O1": -1.14, "O2": -1.13, "O3": -1.29}, "mean_basin_volumes_Å3": {"Ag": 15.3, "Hg": 19.9, "Ge": 8.1, "O": 14.6}}, "ground_state": {"method": "r²SCAN", "program": "our DFT code", "energy_above_hull_meV_per_atom": 53, "magnetic_order": "antiferromagnetic"}, "notes_on_the_results": {"notes": ["The remaining notes are on the crystal's structure and ground state.", "Without a U, the gap in r²SCAN of a compound with moments on an open d shell can be several times too narrow."]}, "run_times": {"this_property": ["Our DFT code, r²SCAN single point with Bader charges (20 atoms, 144 k-points, spin-polarised): 72 s on 16 vCPUs (Intel Xeon)."]}}